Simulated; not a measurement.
{"formula": "Y3CoAlS7", "space_group": "P6_3", "property": "orbital make-up of the electronic states", "method": {"name": "r²SCAN, with Löwdin's projections of the states", "program": "our DFT code", "known_error": "In our tests on 61 crystals, our DFT code and VASP agreed within 0.05 eV on a centre and 1 point on a share nine times in ten, but another choice of orbitals often changes a share by 10 to 60% of itself, and typically moves a centre by 0.1 eV, or by 0.3 for an early metal's d and 0.7 for a metal's p."}, "notes": ["Our DFT code projects the states on free atoms' orbitals, made orthogonal by Löwdin's method, and our own script averages over energy, so counts and shares are approximate.", "A shell's centre is the mean energy of the middle 80% of its filled states, over all its element's atoms, and its marks are the means around their 10% and 90% points. Its count includes its share of the bonds, so a formally empty shell has one too.", "Energies are from the valence-band top, and states are counted down to −12 eV, or −17 for Y 4d, Al 3p and S 3p. A shell may have gaps between its marks, so its centre is a mean and needn't be a level. Weight in a distant band can pull a mark far out, and the centre too.", "The shares of the highest filled and the lowest empty state are means over any states that are degenerate with them. Those within 0.3 eV can differ, since a flatter band nearby can outweigh that state.", "The rest of the states lies in shells that aren't named, such as most elements' outer s, or in no orbital, as between the atoms. Most metals' empty p shells aren't projected on, so their neighbours' counts and shares take in part of that weight.", "The d shell of Y is wide enough to take in part of the neighbours' states, so its weight in the filled states can be too high.", "The remaining notes are on the crystal's structure and ground state.", "r²SCAN can choose the wrong magnetic order, or give one to a crystal that really has none."], "caution": "The crystal's structure or ground state is in some doubt; see the notes after the results.", "structure": {"cell": {"a": 9.604, "c": 6.144}, "sites": [["Y", "6c", 0.1543, 0.3776, 0], ["Co", "2a", 0, 0, 0.3213], ["Al", "2b", "1/3", "2/3", 0.4258], ["S", "2b", "1/3", "2/3", 0.7887], ["S", "6c", 0.0913, 0.5698, 0.2711], ["S", "6c", 0.1024, 0.2361, 0.5919]], "relaxed_in": "r²SCAN", "starting_structure": "a calculated one from the Materials Project"}, "values": {"filled_shells": {"Y 4d": {"electrons_per_atom": 1.7, "centre_eV": null, "lower_mark_eV": null, "upper_mark_eV": -1.3}, "Co 3d": {"electrons_per_atom": 7.4, "centre_eV": -2.53, "lower_mark_eV": -4.5, "upper_mark_eV": -0.4}, "Al 3p": {"electrons_per_atom": 1.6, "centre_eV": null, "lower_mark_eV": null, "upper_mark_eV": -2.1}, "S 3p": {"electrons_per_atom": 4.8, "centre_eV": -2.65, "lower_mark_eV": -4.7, "upper_mark_eV": -1.0}}, "shares_within_0.3_eV_of_the_valence_band_top_percent": {"S 3p": 57, "Co 3d": 36, "Y 4d": 4, "the rest": 3}, "shares_within_0.3_eV_of_the_conduction_band_bottom_percent": {"Co 3d": 82, "S 3p": 10, "Y 4d": 4, "the rest": 4}, "shares_of_the_highest_filled_state_percent": {"S 3p": 58, "Co 3d": 36, "Y 4d": 3, "the rest": 2}, "shares_of_the_lowest_empty_state_percent": {"Co 3d": 84, "S 3p": 8, "Y 4d": 4, "the rest": 4}}, "ground_state": {"method": "r²SCAN", "program": "our DFT code", "energy_above_hull_meV_per_atom": 30, "magnetic_order": "antiferromagnetic"}, "notes_on_the_results": {"notes": ["Part of Y 4d lies far down, among the s bands, which pull its lower mark down to −12.3 eV, and can pull its centre too, which comes out at −3.92 eV, so neither is given as a value.", "Part of Al 3p lies far down, among the s bands, which pull its lower mark down to −12.6 eV, and can pull its centre too, which comes out at −6.98 eV, so neither is given as a value.", "The remaining notes are on the crystal's structure and ground state.", "In its magnetic order, a distortion shifts atoms by up to 0.04 Å, which is averaged out in the structure that is given.", "Without a U, the gap in r²SCAN of a compound with moments on an open d shell can be several times too narrow."]}, "run_times": {"this_property": ["Our DFT code, r²SCAN single point with density of states (48 atoms, 48 k-points, 245-point k-mesh for the density of states, spin-polarised): 7.8 min on 16 vCPUs (AMD EPYC)."]}}